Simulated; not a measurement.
{"formula": "K2Ni3Se4", "space_group": "Fmmm", "property": "effective masses", "method": {"name": "r²SCAN without spin–orbit coupling or phonons, as the bare bands' conductivity masses, averaged over each edge's carriers at 300 K", "program": "The DFT code and BoltzTraP2 26.3.1", "known_error": "We have no test on the edges of a gap that may lie between d levels, whose masses depend strongly on the functional."}, "notes": ["A carrier's mass is the harmonic mean over directions.", "The distance to the next band is the least at one k-point, among the states within 0.1 eV of the edge.", "Coordinates of k are in the reciprocal axes of the conventional cell."], "caution": "Some of these results are doubtful; see the notes after them.", "structure": {"cell": {"a": 6.051, "b": 10.369, "c": 13.439}, "sites": [["K", "8i", 0, 0, 0.3494], ["Ni", "4a", 0, 0, 0], ["Ni", "8e", 0.25, 0.25, 0], ["Se", "16m", 0, 0.1666, 0.1147]], "relaxed_in": "r²SCAN", "starting_structure": "a calculated one from the Open Quantum Materials Database"}, "values": {"electron_mass_mₑ": 0.94, "electron_masses_by_direction_mₑ": {"along a": 0.66, "along c": 0.9, "along b": 1.7}, "electron_density_of_states_mass_mₑ": 1.6, "effective_density_of_conduction_states_at_300_K_per_cm3": 5.2e+19, "conduction_bottom_at": "near k = (0.46, 0, 1)", "distance_to_the_next_conduction_band_eV": 0.55, "hole_mass_mₑ": 1.5, "hole_masses_by_direction_mₑ": {"along b": 0.98, "along a": 1.0, "along c": 26}, "hole_density_of_states_mass_mₑ": 3.5, "effective_density_of_valence_states_at_300_K_per_cm3": 1.6e+20, "valence_top_at": "near k = (0.67, 0, 0)", "distance_to_the_next_valence_band_eV": 0.3}, "ground_state": {"method": "r²SCAN", "program": "dft", "energy_above_hull_meV_per_atom": 0, "magnetic_order": "none"}, "notes_on_the_results": {"notes": ["The gap of these bands, 0.57 eV, is well under HSE06's with spin–orbit coupling, 1.61, but HSE06 can overstate the gaps of such compounds, so either may be the nearer.", "The remaining notes are on the crystal's structure and ground state.", "At its size, the gap in r²SCAN is typically 20 to 40% too narrow, by our tests, and can be under half the real one."]}, "run_times": {"this_property": ["r²SCAN single point with band energies, 2 runs (9 atoms, 5×5×5 k-mesh): 11 s (bands at 25 k-points) and 18 s (bands at 51 k-points) on 4 vCPUs (Intel Xeon).", "r²SCAN single point with band energies, 4 runs (9 atoms, 5×5×5 k-mesh): from 10 s (bands at 241 k-points) to 24 s (bands at 320 k-points) on 16 vCPUs (Intel Xeon), summing to 64 s.", "BoltzTraP2, band interpolation and Boltzmann transport (9 atoms, 4 bands, 552 irreducible k-points): 24 s on 4 vCPUs (AMD EPYC).", "Together these used 21 vCPU-minutes."]}}